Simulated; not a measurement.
{"formula": "Li4Sr3Si2N6", "space_group": "C2/m", "property": "band gap under pressure", "method": {"name": "r²SCAN, from cells of slightly less and more volume with the shape and atoms relaxed, at 0 K", "program": "dft", "known_error": "In our tests of r²SCAN on nine mostly stiff crystals without moments, the gap's dE/d ln V was on average 1.0 eV from the measured one and its dE/dP 7 meV per GPa, though a soft crystal's error per GPa can be many times that."}, "notes": ["The remaining notes are on the crystal's structure and ground state.", "The gap in r²SCAN is typically 20 to 30% too narrow, by our tests."], "caution": "Some of these results are doubtful; see the notes after them.", "values": {"gap_slope_with_pressure_meV_per_GPa": 9.2, "gap_slope_with_log_volume_eV": -0.9, "least_direct_gap_slope_with_log_volume_eV": -0.97, "hydrostatic_bulk_modulus_GPa": 97.4}, "structure": {"cell": {"a": 6.116, "b": 9.649, "c": 6.193, "beta": 89.73}, "sites": [["Li", "8j", 0.1382, 0.324, 0.1206], ["Sr", "2a", 0, 0, 0], ["Sr", "4h", 0, 0.1919, 0.5], ["Si", "4i", 0.39, 0, 0.3277], ["N", "4i", 0.3185, 0, 0.6212], ["N", "8j", 0.1991, 0.3499, 0.7956]], "relaxed_in": "r²SCAN", "starting_structure": "a calculated one from the Materials Project"}, "ground_state": {"method": "r²SCAN", "program": "dft", "energy_above_hull_meV_per_atom": 0, "band_gap_eV": 2.54, "magnetic_order": "none"}, "notes_on_the_results": {"notes": ["With 2% less and more volume (steps of 0.02 in ln V), and the shape and atoms relaxed, the pressure changes by +2.04 and −1.86 GPa, which is a bulk modulus of 97.4 GPa. Each 1% of volume changes a by 0.30%, b by 0.36% and c by 0.34%, and the angles too.", "The r²SCAN gap changes by +18 meV when squeezed and by −18 meV when stretched, so dE/d ln V is −0.90 eV and dE/dP is 9.2 meV per GPa.", "The least direct gap changes by +19 meV when squeezed and by −20 meV when stretched, so its dE/d ln V is −0.97 eV and its dE/dP is 10.0 meV per GPa.", "A slope of under 1 eV in the volume is within the method's error, so even its sign is unsure."]}, "run_times": {"this_property": ["r²SCAN relaxation in a fixed cell, 7 runs (15 atoms, 192 k-points): from 7 s (1 step) to 22 s (5 steps) on 16 vCPUs (AMD EPYC), summing to 1.9 min.", "r²SCAN single point with band energies (15 atoms, 48 k-points, bands at 77 k-points): 5 s on 16 vCPUs (AMD EPYC).", "r²SCAN single point with band energies, 2 runs (15 atoms, 48 k-points, bands at 62 k-points): 23 s each on 4 vCPUs (AMD EPYC).", "Together these used 34 vCPU-minutes."]}}